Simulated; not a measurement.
{"formula": "Zr3Zn2O", "space_group": "P4_132", "property": "relaxed structure and formation energy", "method": {"name": "r²SCAN", "program": "dft", "known_error": "On alloys and other crystals with few anions or none in our tests, it missed measured formation enthalpies by 0.05 eV per atom and volumes by 1.5% on average. Its competing phases and elements may have used any of our builds. Put on one zero, their energies agreed within 0.13 meV per atom in nine of ten, but about one magnetic run in fifty ended in another state."}, "notes": ["A learned potential took the relaxation's first steps, and DFT finished it. No distortion of lower symmetry was looked for, except any that an order of spins or orbitals brings, so the crystal may be unstable against one.", "The hull is built from a list of measured and predicted phases of these elements, in the same method. Most of those were relaxed by a learned potential and then loosely by DFT, which in a few left the potential's cell as it was.", "In our tests the cohesive energies of 22 transition metals missed by 0.4 eV per atom on average, and a compound carries its elements' errors in proportion.", "The states at the Fermi level are averaged over about 0.1 eV.", "The formation energy is relative to ω-Zr (lower in r²SCAN than its usual form), hcp Zn and O₂ molecules.", "Our list of phases has no other structure of this formula, so none was compared."], "caution": "Some of these results are doubtful; see the notes after them.", "values": {"formation_energy_eV_per_atom": -1.13, "energy_above_hull_meV_per_atom": 57, "cohesive_energy_eV_per_atom": 4.94, "band_gap_eV": 0.0, "states_at_fermi_level_per_eV_per_atom": 0.69, "unenhanced_sommerfeld_coefficient_mJ_per_K2_per_mol_of_atoms": 1.62, "density_g_per_cm3": 7.2, "volume_Å3_per_atom": 16.16, "magnetic_order": "ferromagnetic", "kind_of_order_is_decided_in_this_method": false, "net_moment_μB_per_formula_unit": 0.63, "dimensions_of_bonding": 3, "is_polar": false, "nearest_neighbours_Å": {"Zr–O": 2.28, "Zn–Zn": 2.69}, "neighbours": {"Zr": "2 O at 2.28 Å (158° apart), 6 Zr (2 at 2.99 and 4 at 3.09 Å) and 6 Zn (2 at 3.01, 2 at 3.03 and 2 at 3.12 Å)", "Zn": "3 Zn at 2.69 Å and 9 Zr (3 at 3.01, 3 at 3.03 and 3 at 3.12 Å)", "O": "6 Zr at 2.28 Å"}, "lowest_mixture_of_other_formulas": [{"formula": "Zr3ZnO", "space_group": "Cmcm", "share_of_atoms": 0.556, "formation_energy_eV_per_atom": -1.332, "structure_is_from": "OQMD"}, {"formula": "ZrZn2", "space_group": "Fd-3m", "share_of_atoms": 0.333, "formation_energy_eV_per_atom": -0.374, "structure_is_from": "the Materials Project"}, {"formula": "ZrO", "space_group": "P-62m", "share_of_atoms": 0.111, "formation_energy_eV_per_atom": -2.905, "structure_is_by_analogy": true}], "energy_above_that_mixture_meV_per_atom": 57}, "structure": {"cell": {"a": 7.292}, "sites": [["Zr", "12d", 0.125, 0.2076, 0.4576], ["Zn", "8c", 0.0717, 0.0717, 0.0717], ["O", "4a", 0.375, 0.375, 0.375]], "relaxed_in": "r²SCAN", "before_relaxation": {"source": "a calculated one from the Alexandria database", "space_group": "P4_132", "cell": {"a": 7.348}, "sites": [["Zr", "12d", 0.125, 0.208, 0.458], ["Zn", "8c", 0.071, 0.071, 0.071], ["O", "4a", 0.375, 0.375, 0.375]]}}, "notes_on_the_results": {"notes": ["The relaxed crystal is itself among the listed phases, one from Alexandria.", "The magnetic order is undecided, since the lowest states are too close to rank with confidence. DFT often gives a metal weak moments that the real one lacks, so this one's may not be real."]}, "run_times": {"relaxation_and_ground_state": ["The learned potential PET-MAD, first guess at the structure, which DFT may not use (24 atoms): 16 s on 4 vCPUs (AMD EPYC).", "r²SCAN single point, 3 runs (24 atoms): from 15 s (5×5×5 k-mesh, light settings) to 28 s (32 k-points, spin-polarised) on 4 vCPUs (AMD EPYC), summing to 68 s.", "r²SCAN single point, 11 runs (spin-polarised): from 11 s to 67 s (both of those: 24 atoms, 5×5×5 k-mesh, light settings) on 16 vCPUs (AMD EPYC), summing to 6.5 min.", "r²SCAN relaxation (24 atoms, 5×5×5 k-mesh, spin-polarised, 4 steps): 26 s on 16 vCPUs (AMD EPYC).", "r²SCAN single point with band energies (24 atoms, 256 k-points, bands at 51 k-points, spin-polarised): 50 s on 16 vCPUs (AMD EPYC).", "Together these used 2.2 vCPU-hours."]}}